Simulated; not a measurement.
{"formula": "Cs4PuBr6", "space_group": "Cmce", "property": "relaxed structure and formation energy", "method": {"name": "r²SCAN+U (U = 1 eV on Pu)", "program": "dft", "known_error": "On 18 oxides and halides of Np and Pu in our tests, each left out of the fit of its elements' energies, it missed measured formation enthalpies by 0.04 eV per atom on average, but, partly against estimated enthalpies, it put some halides 0.05 to 0.27 too low."}, "notes": ["A learned potential took the relaxation's first steps, and DFT finished it. No distortion of lower symmetry was looked for, except any that an order of spins or orbitals brings, so the crystal may be unstable against one.", "The values with spin–orbit coupling rest on a further run, with no atom moved and the spins started along c. All the others leave it out.", "The hull is built from a list of measured and predicted phases of these elements, in the same method. Most of those were relaxed by a learned potential and then loosely by DFT, which in a few left the potential's cell as it was.", "The energies of the metals with a U, and of O₂, F₂ and Cl₂, each have a shift that is fitted to measured formation enthalpies.", "The density takes Pu's mass number as 244.", "A label such as Cs1 counts that element's sites, in the structure's order.", "The formation energy is relative to bcc Cs, Pu's fitted energy and solid Br₂.", "Our list of phases has no other structure of this formula, so none was compared.", "In our tests, r²SCAN+U put plutonium's dihalides, Pu₂Cl₅ and Pu₂Br₅ 40 to 110 meV per atom below mixtures of the metal and the trihalide. That is doubtful, since a study of the phase diagram of Pu and PuCl₃ found no lower chloride (Los Alamos report LADC-5728).", "The moments on plutonium are the spins alone, without the orbital moment, which opposes the spin and is usually as large or larger. The real moments on plutonium, and their order, may be quite different, or they may vanish. With five 5f electrons plutonium's real moment is about 1 μB at most, and with six it is zero, so a larger spin here doesn't mean a larger real moment.", "Plutonium has no stable isotope, so this crystal is radioactive.", "Its two gaps alone don't show whether spin–orbit coupling has inverted the bands.", "The formation energy isn't corrected for spin–orbit coupling.", "In our tests on NpO₂ and PuO₂, the gap in r²SCAN+U was 0.9 to 1.4 eV too narrow (against the measured gaps in McCleskey et al., J. Appl. Phys. 113, 013515, 2013).", "With spin–orbit coupling a gap in r²SCAN+U is usually too narrow, unless the bands are inverted, so it needn't be nearer the real one than the gap without.", "r²SCAN+U can choose the wrong magnetic order, or give one to a crystal that really has none."], "caution": "Some of these results are doubtful; see the notes after them.", "structure": {"cell": {"a": 14.474, "b": 13.368, "c": 9.982}, "sites": [["Cs", "8e", 0.25, 0.1086, 0.25], ["Cs", "8f", 0, 0.1817, 0.6181], ["Pu", "4a", 0, 0, 0], ["Br", "8f", 0, 0.0782, 0.2863], ["Br", "16g", 0.1503, 0.1452, 0.9148]], "relaxed_in": "r²SCAN+U (U = 1 eV on Pu)", "before_relaxation": {"source": "a calculated one from the Alexandria database", "space_group": "P4/mnc", "cell": {"a": 9.905, "c": 10.444}, "sites": [["Cs", "8g", 0.1705, 0.6705, 0.25], ["Pu", "2a", 0, 0, 0], ["Br", "4e", 0, 0, 0.2856], ["Br", "8h", 0.0932, 0.2938, 0]]}}, "values": {"formation_energy_eV_per_atom": -2.007, "energy_above_hull_meV_per_atom": 0, "band_gap_eV": 0.58, "gap_is_direct": true, "least_direct_gap_eV": 0.58, "density_g_per_cm3": 4.32, "volume_Å3_per_atom": 43.9, "magnetic_order": "ferromagnetic", "kind_of_order_is_decided_in_this_method": false, "net_moment_μB_per_formula_unit": 6.0, "band_gap_with_spin_orbit_eV": 0.23, "dimensions_of_bonding": 3, "is_polar": false, "nearest_neighbours_Å": {"Pu–Br": 3.04, "Cs–Br": 3.59}, "neighbours": {"Cs1": "8 Br at 3.66 to 4.04 Å", "Cs2": "7 Br at 3.59 to 3.77 Å", "Pu": "6 Br at 3.04 Å [PuBr₆ octahedron]", "Br1": "1 Pu at 3.04 Å and 5 Cs at 3.59 to 3.66 Å", "Br2": "1 Pu at 3.04 Å and 5 Cs at 3.68 to 4.04 Å"}, "lowest_mixture_of_other_formulas": [{"formula": "Cs3PuBr6", "space_group": "P2_1/c", "share_of_atoms": 0.606, "formation_energy_eV_per_atom": -2.081, "structure_is_by_analogy": true}, {"formula": "CsBr", "space_group": "Pm-3m", "share_of_atoms": 0.364, "formation_energy_eV_per_atom": -2.027, "structure_is_from": "the Materials Project"}, {"formula": "Pu", "share_of_atoms": 0.03}], "energy_above_that_mixture_meV_per_atom": -9}, "notes_on_the_results": {"notes": ["The crystal's relaxation moved far from the starting structure.", "The crystal's relaxation began in space group P4/mnc with 22 atoms in the primitive cell, and didn't keep that symmetry.", "The lowest calculated mixture of competing phases rests on the fitted energy of Pu, with which that metal's compounds can be off by 1 eV for each of its atoms. Alloys and other metal-rich compounds of Pu are left out in r²SCAN+U, and one of them might lower the mixture.", "The magnetic order is undecided, since the lowest states are too close to rank with confidence. The spins lie 8.3 Å or more apart and hardly couple, so they would be paramagnetic at all but the lowest temperatures.", "The gap depends on the order: in r²SCAN+U and on the same k-points, another state, with opposed spins and no net moment, has a gap that is 0.06 eV wider.", "Occupations of the f shells' natural orbitals, out of 1 for each spin, with U = 1 eV on Pu: Pu, majority 1.00 × 4, 0.99, 0.98, 0.02 and minority 0.02, 0.01 × 5, 0.00. These 5f orbitals are found without spin–orbit coupling, which would mix them, so the real states are combinations of them.", "The electrons with a U may settle in several states, and this is the lowest that a search found in this cell. The orbitals with a U have less symmetry than the starting structure, and the atoms were free to follow. An order of f orbitals can distort a crystal far more here than it really does.", "The band gap is direct, at Γ. Both edges of the gap belong to the majority spin. The valence bands are as high at the zone-boundary point k = (0, 0, 0.5), to within 0.01 eV. Here k is in the reciprocal axes of the conventional cell."]}, "run_times": {"relaxation_and_ground_state": ["The learned potential PET-OMat, first guess at the structure, which DFT may not use (22 atoms): 8 s on 4 vCPUs (Intel Xeon).", "r²SCAN+U single point, 15 runs (spin-polarised): from 23 s (22 atoms, 3×3×3 k-mesh, light settings) to 8.6 min (22 atoms, 64 k-points) on 16 vCPUs, summing to 51 min.", "r²SCAN+U single point, 3 runs (22 atoms, spin-polarised, light settings): from 1.9 min (16 k-points) to 3.9 min (8 k-points) on 4 vCPUs (Intel Xeon), summing to 9.0 min.", "r²SCAN+U search for the lowest filling of the orbitals, 3 runs (22 atoms, 4 k-points, spin-polarised, light settings): 3.9 to 11 min each on 4 vCPUs (Intel Xeon), summing to 21 min.", "r²SCAN+U relaxation, 5 runs (22 atoms, spin-polarised): from 4.9 min (3×3×3 k-mesh, 2 steps) to 31 min (3×3×3 k-mesh, 19 steps) on 16 vCPUs (Intel Xeon), summing to 69 min.", "r²SCAN+U relaxation (22 atoms, 54 k-points, spin-polarised, 2 steps): 10 min on 32 vCPUs (Intel Xeon).", "r²SCAN+U relaxation, with its SCF unconverged (22 atoms, 54 k-points, spin-polarised): 8.8 min on 16 vCPUs (Intel Xeon).", "r²SCAN+U single point with band energies, 3 runs (22 atoms, spin-polarised): from 67 s (16 k-points, bands at 14 k-points) to 7.0 min (54 k-points, bands at 81 k-points) on 16 vCPUs (Intel Xeon), summing to 11 min.", "r²SCAN+U+SOC single point with band energies (22 atoms, 16 k-points, bands at 14 k-points): 13 min on 16 vCPUs (Intel Xeon).", "r²SCAN+U+SOC single point with band energies (22 atoms, 16 k-points, with a search for the band edges over many further k-points): 39 min on 32 vCPUs (Intel Xeon).", "Together these used 69 vCPU-hours."]}}